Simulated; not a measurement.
{"formula": "Mg2TiRh3", "space_group": "Cmmm", "property": "Bader charges", "method": {"name": "r²SCAN, with Bader's analysis of the density", "program": "our DFT code", "known_error": "In our tests on over 100 crystals, our DFT code's and VASP's mean charges of an element differed by 0.01 e in the median, and by about 0.3 e at most, in perchlorates, where our DFT code's match a calculation with all the electrons."}, "notes": ["Sites are numbered by element in the order of the structure's list, and are given only where an element's atoms differ by 0.05 e or more.", "A Bader charge is not an oxidation state: in a salt it's usually smaller, and in an alloy it also counts how the atoms share the space.", "Our own script averages the atoms' charges, and gives any maximum of the density on a bond between two like atoms of a non-metal or metalloid to those atoms.", "Electrons between the atoms, as in an electride, count as an atom's unless the density has a maximum there."], "structure": {"cell": {"a": 4.351, "b": 13.027, "c": 6.191}, "sites": [["Mg", "2a", 0, 0, 0], ["Mg", "2d", 0, 0, 0.5], ["Mg", "4i", 0, 0.3333, 0], ["Ti", "4j", 0, 0.337, 0.5], ["Rh", "4l", 0, 0.5, 0.2559], ["Rh", "8n", 0, 0.17, 0.2614]], "relaxed_in": "r²SCAN", "starting_structure": "a calculated one from the Alexandria database"}, "values": {"mean_charges_e": {"Mg": 1.58, "Ti": 1.52, "Rh": -1.56}, "charges_of_unlike_sites_e": {"Rh1": -1.64, "Rh2": -1.52}, "mean_basin_volumes_Å3": {"Mg": 5.1, "Ti": 9.2, "Rh": 22.8}}, "ground_state": {"method": "r²SCAN", "program": "our DFT code", "energy_above_hull_meV_per_atom": 0, "magnetic_order": "none"}, "run_times": {"this_property": ["Our DFT code, r²SCAN single point with Bader charges (12 atoms, 480 k-points): 35 s on 4 vCPUs (AMD EPYC)."]}}